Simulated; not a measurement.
{"formula": "Nd3MnGaS7", "space_group": "P6_3", "property": "magnetic ground state among collinear orders", "method": {"name": "r²SCAN", "program": "our DFT code", "known_error": "On insulators without a U in our tests, it told rightly whether a magnet has a net moment or is an antiferromagnet in 124 of 135, missed measured ordered moments by 0.4 μB on average, and gave an order to 9 of 22 that really have none. Its competing phases and elements may have used one too. Put on one zero, their energies agreed within 0.13 meV per atom in nine of ten, but about one magnetic run in fifty ended in another state."}, "notes": ["The moments are spins alone, and a site's is that within a sphere whose radius is about 0.4 of its atom's shortest bond.", "Nd is calculated as trivalent, with its 4f electrons held in the core, so their moment and levels are left out. Its PAW file is pslibrary's, regenerated with an added f projector that was set by agreement with VASP."], "caution": "Some of these results are doubtful; see the notes after them.", "values": {"magnetic_order_without_4f_moments": "antiferromagnetic", "kind_of_order_is_decided_in_this_method": true, "net_moment_without_4f_moments_μB_per_formula_unit": 0.0, "site_moments_without_4f_moments_μB": {"Mn": [4.22, -4.22]}, "list_of_orders": [{"order": "the ground state's order (spins opposed in all of the Mn–Mn pairs at 3.10 Å and none at 9.99 Å)", "energy_meV_per_magnetic_atom": -86}, {"order": "spins opposed in all of the Mn–Mn pairs at 3.10 Å and 2/3 at 9.99 Å", "energy_meV_per_magnetic_atom": -86}, {"order": "spins opposed in half of the Mn–Mn pairs at 3.10 Å and none at 9.99 Å", "energy_meV_per_magnetic_atom": -46}, {"order": "spins opposed in half of the Mn–Mn pairs at 3.10 Å and 2/3 at 9.99 Å", "energy_meV_per_magnetic_atom": -46}, {"order": "parallel spins", "energy_meV_per_magnetic_atom": 0}]}, "structure": {"cell": {"a": 10.011, "c": 6.154}, "sites": [["Nd", "6c", 0.1483, 0.3772, 0], ["Mn", "2a", 0, 0, 0.3019], ["Ga", "2b", "1/3", "2/3", 0.4212], ["S", "2b", "1/3", "2/3", 0.7854], ["S", "6c", 0.0963, 0.2375, 0.5658], ["S", "6c", 0.0953, 0.5754, 0.2711]], "relaxed_in": "r²SCAN", "starting_structure": "a calculated one from the Materials Project"}, "ground_state": {"method": "r²SCAN", "program": "our DFT code", "energy_above_hull_meV_per_atom": 0}, "notes_on_the_results": {"notes": ["By their coarse meshes of k-points, the list's energies can be several meV off.", "Spins are opposed in all of the Mn–Mn pairs at 3.08 Å. The spins form alternating (001) layers, 3.1 Å apart.", "This is the lowest state found from six collinear starts. The list's distances and energies, per Mn, are from rougher runs with fewer k-points, on the structure relaxed from parallel spins. With the two compared states relaxed and with the full k-points, this state lies 90 meV per Mn below parallel spins. The list leaves out further states, from −0.6 up.", "Without a U, the gap in r²SCAN of a compound with moments on an open d shell can be several times too narrow."]}}